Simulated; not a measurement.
{"formula": "CaYPt2Ga4", "space_group": "Amm2", "property": "electric field gradients and quadrupole couplings", "method": {"name": "r²SCAN", "program": "dft", "known_error": "These runs use's own PAW data, which differ from the ground state's."}, "notes": ["The gradients are for atoms at rest. Vzz is the tensor's principal value of largest size. A coupling is the size of eQVzz/h, for the isotope's tabulated quadrupole moment Q (Stone, IAEA, INDC(NDS)-0833, 2021). A site's number counts its element's sites in the structure's order.", "Spin–orbit coupling is left out, which can move the gradients at and beside Pt. In our tests it moved some heavy elements' by next to nothing, and Bi's in Bi₂Se₃ by over half."], "caution": "Some of these results are doubtful; see the notes after them.", "structure": {"cell": {"a": 6.723, "b": 4.33, "c": 10.204}, "sites": [["Ca", "2a", 0, 0, 0], ["Y", "2b", 0.5, 0, 0.162], ["Pt", "2a", 0, 0, 0.2858], ["Pt", "2b", 0.5, 0, 0.8752], ["Ga", "4c", 0.1955, 0, 0.7161], ["Ga", "4c", 0.3051, 0, 0.4463]], "relaxed_in": "r²SCAN", "starting_structure": "a calculated one from the Open Quantum Materials Database"}, "values": {"sites": {"Ca": {"Vzz_1e21_V_per_m2": -2.46, "asymmetry": 0.98, "isotope": "43Ca", "quadrupole_coupling_size_MHz": 2.43, "highest_NQR_line_MHz": 0.467}, "Y": {"Vzz_1e21_V_per_m2": 7.02, "asymmetry": 0.94}, "Pt1": {"Vzz_1e21_V_per_m2": -8.73, "asymmetry": 0.19, "Vzz_axis": "along b"}, "Pt2": {"Vzz_1e21_V_per_m2": 14.7, "asymmetry": 0.4, "Vzz_axis": "along a"}, "Ga1": {"Vzz_1e21_V_per_m2": 5.64, "asymmetry": 0.09, "isotope": "69Ga", "quadrupole_coupling_size_MHz": 23.3, "highest_NQR_line_MHz": 11.7}, "Ga2": {"Vzz_1e21_V_per_m2": 4.07, "asymmetry": 0.14, "isotope": "69Ga", "quadrupole_coupling_size_MHz": 16.8, "highest_NQR_line_MHz": 8.45}}}, "ground_state": {"method": "r²SCAN", "program": "dft", "energy_above_hull_meV_per_atom": 8, "magnetic_order": "none"}, "notes_on_the_results": {"notes": ["At Pt1, a coarser mesh of k-points changes the gradient by 5%.", "By Löwdin's projections in the DFT code, Pt1's d orbitals hold 8.98 electrons, and dxy + dx²−y² − (dxz + dyz)/2 − dz² is −0.01, with z along the axis of Vzz; Pt2's d orbitals hold 8.96 electrons, and dxy + dx²−y² − (dxz + dyz)/2 − dz² is 0.00, with z along the axis of Vzz. These counts move charge from anions to cations, so they compare only between sites with like neighbours, and to about 0.03 electron. A positive imbalance makes Vzz more positive, but uneven p orbitals, which aren't counted, often outweigh it.", "The gradient at Pt1 and Pt2 is what is left of large parts that cancel.", "At Ca, Y, Ga1 and Ga2, a coarser mesh of k-points may change the gradient by up to a quarter, or by 0.04 × 10²¹ V/m² where it is small.", "We haven't compared a gradient at Pt1 and Pt2 with measurement, so the known error doesn't cover it.", "Where the asymmetry is near 1, Vzz's sign and axis say little."]}, "run_times": {"this_property": ["r²SCAN single point with electric field gradients (8 atoms, 2,560 k-points): 68 s on 4 vCPUs (Intel Xeon).", "r²SCAN single point with electric field gradients on a coarser k-mesh as a check (8 atoms, 1,344 k-points): 67 s on 4 vCPUs (Intel Xeon).", "r²SCAN single point (8 atoms, 600 k-points): 54 s on 4 vCPUs (AMD EPYC).", "Together these used 13 vCPU-minutes."]}}